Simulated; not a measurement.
{"formula": "Zr4C2BiP", "space_group": "P-6m2", "property": "vacancy", "of": {"defect": "C vacancy", "charge": 0}, "method": {"name": "r²SCAN supercell, relaxed in a fixed cell", "program": "dft", "known_error": "In 25 pure metals the vacancy's energy was 0.3 eV from the measured one on average and up to 1.1 eV off; no alloy or metallic compound was checked, and of magnetic compounds only two oxides, whose O vacancies were 0.3 and 0.9 eV too high."}, "notes": ["It is in a supercell of 72 atoms that repeats every 10.4 Å.", "In the compound the chemical potential of C is at most its element's, and wherever it is lower, the vacancy costs less by as much.", "The values leave out spin–orbit coupling."], "structure": {"cell": {"a": 3.456, "c": 13.381}, "sites": [["Zr", "2g", 0, 0, 0.3674], ["Zr", "2h", "1/3", "2/3", 0.1819], ["C", "2i", "2/3", "1/3", 0.2709], ["Bi", "1a", 0, 0, 0], ["P", "1d", "1/3", "2/3", 0.5]], "relaxed_in": "r²SCAN", "starting_structure": "a calculated one from the Open Quantum Materials Database"}, "values": {"formation_energy_with_its_atom_put_in_its_element_eV": 2.79, "the_same_with_no_atom_moved_eV": 3.11, "element_as": "graphite (space group P6_3/mmc)", "change_of_net_moment_muB": 0.0}, "ground_state": {"method": "r²SCAN", "program": "dft", "energy_above_hull_meV_per_atom": 58, "magnetic_order": "none"}, "notes_on_the_results": {"notes": ["Relaxing moves the nearest atoms: 6 Zr by 0.10 Å outwards.", "A learned potential (PET-OMat) gave DFT its first guess, and found no other low minimum by pushing the atoms around this vacancy."]}, "run_times": {"this_property": ["The learned potential PET-OMat, relaxations of a supercell with a vacancy (71 atoms, 1 defect position): 31 s on 16 vCPUs (AMD EPYC).", "r²SCAN relaxation in a fixed cell, 2 runs (18 k-points): 40 s (71 atoms, 5 steps) and 43 s (72 atoms, 4 steps) on 16 vCPUs.", "r²SCAN single point, 4 runs (71 atoms): from 26 s (18 k-points) to 1.9 min (180 k-points) on 16 vCPUs (AMD EPYC), summing to 4.6 min.", "r²SCAN single point, 2 runs (8 atoms): 6 s (162 k-points) and 17 s (1,620 k-points) on 4 vCPUs (AMD EPYC).", "Together these used 1.8 vCPU-hours.", "Its runs, timed or not, include those on the perfect crystal, but not any shared ones behind its element's energy."]}}